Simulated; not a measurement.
{"formula": "GaSb", "space_group": "F-43m", "property": "point defect", "of": {"defect": "Sn on Ga's site"}, "method": {"name": "DD-RSH-CAM supercell at one k-point, with the atoms relaxed from where r²SCAN+rVV10 left them after a search in PBEsol, and corrected for its size, with r²SCAN+rVV10's changes of energy in a larger supercell of 128 atoms", "program": "VASP 6.6.1, with our DFT code for the band gap and the permittivities, and pydefect 0.10.1 for the correction", "known_error": "Seventeen donors' levels were 0.19 eV from measured ones on average, but the six deeper than 0.1 eV were 0.4 off and the worst 1.7; those tests had no larger supercell and no relaxation in the hybrid."}, "notes": ["A DX centre isn't ruled out, since the search has missed that deep state of charge −1 in other such donors. Only the nearest neighbours are listed, so longer bonds may be left out.", "A shallow level's depth isn't the hybrid's own, since the model takes its mass and permittivity from the study in r²SCAN.", "The remaining notes are on the crystal's structure and ground state.", "Without spin–orbit coupling, a narrow gap in r²SCAN+rVV10 of a compound of Sb, Te, Hg or Tl can be too wide as well as too narrow.", "With spin–orbit coupling a gap in r²SCAN+rVV10 is usually too narrow, so it needn't be nearer the real one than the gap without."], "structure": {"cell": {"a": 6.104}, "sites": [["Ga", "4a", 0, 0, 0], ["Sb", "4c", 0.25, 0.25, 0.25]], "relaxed_in": "r²SCAN+rVV10", "starting_structure": "a calculated one from the Materials Project"}, "values": {"host_band_gap_eV": 0.98, "stable_charges": [1, 0], "further_charges_may_be_stable": true, "transition_levels": [{"charges": "+1/0", "above_valence_band_eV": 0.98, "below_conduction_band_eV": 0.0, "kind": "shallow donor"}]}, "ground_state": {"method": "r²SCAN+rVV10", "program": "our DFT code", "energy_above_hull_meV_per_atom": 0, "magnetic_order": "none"}, "notes_on_the_results": {"notes": ["Charges from +1 to −1 were calculated, in a supercell of 54 atoms whose images lie 12.9 Å apart. There, at one mean-value k-point, away from Γ, VASP relaxed ten defect structures with PBEsol, and then, with r²SCAN+rVV10, the best at each charge that the defect held. A relaxation stops, often at its first step in the second functional, once it is predicted to gain under 4 meV more in the first or 8 meV in the second, and that gain is counted. One that runs out of steps may have up to 50 meV left. The size correction (after Kumagai and Oba) uses a static permittivity of 16.2. Across a direct gap of only 0.52 eV that permittivity may be too large, and so the correction too small.", "VASP then relaxed the perfect cell and three of the defect's structures in DD-RSH-CAM, on the same lattice but without dispersion forces. The perfect cell's atoms hardly moved. The valence-band top is the perfect cell's highest level, moved by r²SCAN's step from its k-point to the true top, and the gap of 1.0 eV is DD-RSH-CAM's by our DFT code. These values leave out spin–orbit coupling, which narrows the ground state's gap by 0.22 eV. DD-RSH-CAM's share of exact exchange falls from 100% at short range to 7% at long range, which is the inverse of the crystal's electronic permittivity, and is half way between at 0.4 Å.", "With r²SCAN+rVV10, VASP also relaxed the states that are stable or nearly so in a larger supercell, of 128 atoms whose images lie 17.3 Å apart, and corrected them likewise. That changed their energies by −0.01 eV at +1. DD-RSH-CAM wasn't run in that cell, and its energies at those charges are given the same changes.", "As the Fermi level rises through the gap, the defect's charge goes from +1 to 0. (+1/0) is shallow: no deeper state of its electron was found, and a hydrogen-like model with a calculated band mass of 0.056 free-electron masses binds it by under 0.01 eV. No negative state was found to be stable in the gap (though the crossing (+1/−1) lies only 0.33 eV inside the conduction band).", "Counting from the valence-band top, the study from r²SCAN+rVV10's energies, in HSE06's gap of 0.9 eV, has (+1/0) shallow, under 0.01 eV from the conduction-band bottom by a hydrogen-like model.", "At a charge of +1, it has 4 Sb at 2.77 Å, where Ga had 4 Sb at 2.64 Å.", "At a charge of −1 it can rearrange, but the best such structure that was found misses being stable by 0.66 eV where it comes nearest: it has 3 Sb at 2.80 Å and 3 Ga at 3.24 to 3.29 Å, where Ga had 4 Sb at 2.64 Å, and lies 1.6 Å off the site.", "The defect's own relaxation in DD-RSH-CAM gained 0.01 eV at +1, 0.02 eV at 0 and 0.02 eV at −1."]}, "run_times": {"this_property": ["Our DFT code, r²SCAN DFPT permittivity and Born charges with their ground state (2 atoms, 9×9×9 k-mesh, 9×9×9 k-mesh for the density and further k-points of its own for the field's response): 9 s on 4 vCPUs (AMD EPYC 9R45).", "Our DFT code, RPA@r²SCAN dielectric matrix at one q-point with its ground state (2 atoms, 2×2×2 k-mesh, 510 empty bands, 150 eV screening cutoff): 3 s on 4 vCPUs (AMD EPYC).", "Our DFT code, DD-RSH-CAM single point (2 atoms, 7×7×7 k-mesh): 11 s on 16 vCPUs (AMD EPYC).", "Our DFT code, DD-RSH-CAM's screened stand-in single point with band energies (2 atoms, 7×7×7 k-mesh, bands at 3 k-points): 22 s on 16 vCPUs (AMD EPYC).", "Our DFT code, r²SCAN single point, 2 runs (2 atoms): 3 s (6×6×6 k-mesh) and 4 s (9×9×9 k-mesh) on 4 vCPUs (AMD EPYC).", "Our DFT code, r²SCAN single point with band energies, 3 runs (2 atoms, 7×7×7 k-mesh): from 3 s (bands at 9 k-points) to 5 s (bands at 83 k-points) on 4 vCPUs (AMD EPYC), summing to 12 s.", "Our DFT code, HSE06 single point with band energies (2 atoms, 7×7×7 k-mesh, bands at 3 k-points): 19 s on 16 vCPUs (AMD EPYC).", "Our DFT code, r²SCAN DFPT Γ-point phonons, permittivity and Born charges with their ground state (2 atoms, 9×9×9 k-mesh, 9×9×9 k-mesh for the density and further k-points of its own for the field's response): 13 s on 4 vCPUs (AMD EPYC).", "pydefect, finite-size charge corrections, 15 runs: 2 to 3 s each on 4 vCPUs, summing to 31 s.", "Its runs, timed or not, include those on the perfect crystal, and the semilocal search for the defect's structures."]}}